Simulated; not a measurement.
{"formula": "KCu2MoBr8", "space_group": "P-1", "property": "effective masses", "method": {"name": "r²SCAN+U+rVV10 without spin–orbit coupling or phonons, as the bare bands' conductivity masses, averaged over each edge's carriers at 300 K", "program": "The DFT code and BoltzTraP2 26.3.1"}, "notes": ["A carrier's mass is the harmonic mean over directions.", "The distance to the next band is the least at one k-point, among the states within 0.1 eV of the edge.", "The moments are held in their order, which a real crystal may have lost at 300 K. Another order, even of nearly the same energy, can halve or double a heavy mass.", "These masses can depend strongly on the U, and with the same U two codes differed by a quarter in one of our tests. Real carriers in such a crystal may hop as small polarons, which are left out.", "The remaining notes are on the crystal's structure and ground state.", "r²SCAN binds monovalent Cu in halides too weakly against divalent Cu and the metal, by 0.3 to 0.5 eV for each Cu atom in our tests against measurement. So it makes the real CuCl, CuBr and CuI unstable, and halides with less Cu too stable.", "r²SCAN+U+rVV10 can choose the wrong magnetic order, or give one to a crystal that really has none."], "caution": "Some of these results are doubtful; see the notes after them.", "structure": {"cell": {"a": 6.344, "b": 6.775, "c": 8.92, "alpha": 70.23, "beta": 79.91, "gamma": 83.48}, "sites": [["K", "1a", 0, 0, 0], ["Cu", "2i", 0.5645, 0.505, 0.7936], ["Mo", "1g", 0, 0.5, 0.5], ["Br", "2i", 0.1411, 0.4935, 0.7627], ["Br", "2i", 0.2763, 0.7701, 0.3178], ["Br", "2i", 0.2997, 0.2216, 0.4522], ["Br", "2i", 0.4859, 0.7594, 0.938]], "relaxed_in": "r²SCAN+U+rVV10 (U = 2.7 eV on Mo)", "starting_structure": "a calculated one from the Alexandria database"}, "values": {"electron_mass_mₑ": 6.2, "electron_masses_by_direction_mₑ": {"at 10° from the normal to the ac plane": 2.9, "at 12° from [10−1]": 8.3, "at 19° from a": 48}, "electron_density_of_states_mass_mₑ": 4.5, "effective_density_of_conduction_states_at_300_K_per_cm3": 2.4e+20, "distance_to_the_next_conduction_band_of_its_spin_eV": 0.12, "hole_mass_mₑ": 4.8, "hole_masses_by_direction_mₑ": {"at 2° from a": 2.0, "at 11° from [011]": 13, "at 12° from [01−1]": 25}, "hole_density_of_states_mass_mₑ": 7.4, "effective_density_of_valence_states_at_300_K_per_cm3": 5e+20, "distance_to_the_next_valence_band_of_its_spin_eV": 0.01}, "ground_state": {"method": "r²SCAN+U+rVV10", "program": "dft", "energy_above_hull_meV_per_atom": 43, "magnetic_order": "antiferromagnetic"}, "notes_on_the_results": {"notes": ["The gap of these bands, 0.67 eV, is well under HSE06's, 1.30, but HSE06 can overstate the gaps of such compounds, so either may be the nearer.", "The magnetic cell is twice as large as the crystal's primitive cell. That folds the bands, so the next band can be the same one, brought from another wavevector.", "The remaining notes are on the crystal's structure and ground state.", "The crystal's relaxation moved far from the starting structure.", "The gap in r²SCAN+U+rVV10 may be too narrow, but a U on Mo or W can also open a gap in a crystal that is really a metal."], "on_the_method": {"known_error": "We have no test on magnets or on bands as narrow as its electrons' and holes', whose masses depend strongly on the functional and the U, and whose real carriers often hop as small polarons."}}, "run_times": {"this_property": ["r²SCAN+U+rVV10 single point with band energies, 8 runs (24 atoms, 72 k-points, spin-polarised): from 60 s (bands at 1 k-point) to 2.8 min (bands at 139 k-points) on 16 vCPUs (Intel Xeon), summing to 17 min.", "BoltzTraP2, band interpolation and Boltzmann transport (24 atoms, 20 bands, 428 irreducible k-points): 7 s on 4 vCPUs (AMD EPYC).", "Together these used 4.5 vCPU-hours."]}}